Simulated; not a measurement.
{"formula": "BaBe2H6", "space_group": "C2/c", "property": "effective masses", "method": {"name": "r²SCAN without spin–orbit coupling or phonons, as the bare bands' conductivity masses, averaged over each edge's carriers at 300 K", "program": "The DFT code and BoltzTraP2 26.3.1", "known_error": "In our tests against HSE06 with spin–orbit coupling, r²SCAN's mean masses were 8% off for the electrons of 12 semiconductors and 13% off for the holes of nine, which were mostly too light."}, "notes": ["A carrier's mass is the harmonic mean over directions.", "The distance to the next band is the least at one k-point, among the states within 0.1 eV of the edge.", "Coordinates of k are in the reciprocal axes of the conventional cell.", "The remaining notes are on the crystal's structure and ground state.", "The gap in r²SCAN is typically 20 to 30% too narrow, by our tests."], "values": {"electron_mass_mₑ": 0.53, "electron_masses_by_direction_mₑ": {"at 4° from a": 0.3, "at 4° from the normal to the ab plane": 0.62, "along b": 1.4}, "electron_density_of_states_mass_mₑ": 0.62, "effective_density_of_conduction_states_at_300_K_per_cm3": 1.2e+19, "conduction_bottom_at": "Γ", "distance_to_the_next_conduction_band_eV": 0.87, "hole_mass_mₑ": 1.6, "hole_masses_by_direction_mₑ": {"at 22° from the normal to the ab plane": 0.85, "along b": 2.5, "along [10−1]": 2.9}, "hole_density_of_states_mass_mₑ": 2.9, "effective_density_of_valence_states_at_300_K_per_cm3": 1.3e+20, "valence_top_at": "near k = (0.39, 0.06, −0.15)", "distance_to_the_next_valence_band_eV": 0.24}, "structure": {"cell": {"a": 9.16, "b": 9.765, "c": 4.416, "beta": 107.1}, "sites": [["Ba", "4e", 0, 0.198, 0.25], ["Be", "8f", 0.2092, 0.444, 0.9158], ["H", "8f", 0.1319, 0.0448, 0.9417], ["H", "8f", 0.1372, 0.4488, 0.1751], ["H", "8f", 0.177, 0.3154, 0.761]], "relaxed_in": "r²SCAN", "starting_structure": "a calculated one from the Alexandria database"}, "ground_state": {"method": "r²SCAN", "program": "dft", "energy_above_hull_meV_per_atom": 46, "magnetic_order": "none"}, "run_times": {"this_property": ["r²SCAN single point with band energies, 5 runs (18 atoms, 60 k-points): from 7 s (bands at 89 k-points) to 10 s (bands at 320 k-points) on 16 vCPUs, summing to 40 s.", "r²SCAN single point with band energies (18 atoms, 60 k-points, bands at 1 k-point): 4 s on 4 vCPUs (AMD EPYC).", "BoltzTraP2, band interpolation and Boltzmann transport (18 atoms, 3 bands, 599 irreducible k-points): 6 s on 4 vCPUs (Intel Xeon).", "Together these used 11 vCPU-minutes."]}}